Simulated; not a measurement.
{"property": "hyperfine couplings of a paramagnetic defect, as ESR and ENDOR would see them", "host": "monoclinic HfO₂", "formula": "HfO2", "defect": "Lu on a site of Hf next to Sn on a site of Hf", "symbol": "Lu_Hf–Sn_Hf", "charge": 1, "spin_S": "1", "method": "Every coupling is calculated by DFT, and not measured, in the plane-wave PAW program VASP 6.6.1 (a patched build), with the tensors as in Szász, Hornos, Marsman and Gali (Phys. Rev. B 88, 075202). Each is under its method's name: the screened hybrid HSE06; DD-PBE0, an unscreened hybrid with a share of 1/ε∞ = 0.22 of exact exchange (with ε∞ from r²SCAN in our DFT code); the meta-GGA r²SCAN; or the GGA PBEsol. With less exact exchange a trapped carrier tends to spread further. The cell has 144 sites, on r²SCAN's lattice from our DFT code, with the Γ point alone, a cutoff of 400 eV and the PAW files Hf_sv, Lu, O and Sn_d_GW. The starting structure and the spin came from an earlier search over sites, shapes and spins, in r²SCAN and HSE06 in our DFT code. HSE06 relaxed it at that spin, aiming at forces under 0.05 eV/Å. Each method was then made self-consistent at that one structure and spin, from HSE06's orbitals. The contact term includes VASP's perturbative term for the core's polarisation at O, which VASP finds with a GGA's potential in every method. It leaves out the frozen core's polarisation at Hf, Lu and Sn. No quadrupole coupling is given for Lu and Hf, as the field gradient there depends too much on the PAW file or on spin–orbit coupling. No zero-field splitting is given, since this method can't give one for spins on heavier atoms or on separate anions. The calculation is scalar-relativistic, with no spin–orbit coupling, and so has no g shift and no orbital term. It has no vibrations either. Nuclear spins, moments and abundances are from EasySpin's table, after Stone (IAEA INDC(NDS)-0658 and 0650).", "lab_check": "For nuclei other than transition-metal guests' own, the method passed its check against 73 measured couplings of 45 centres: HSE06's median error in a coupling's size was 7%, with 65 within 30%. DD-PBE0's was 7%, r²SCAN's 10% and PBEsol's 19%. HSE06's median error in 16 measured quadrupole couplings' sizes was 8%, and 58 of 71 centres had the point group of their source's model. Signs weren't checked, and many of the measured values were read from abstracts or from others' tables. Another 8 measured centres have no finished calculation.", "known_error": "In tests in HSE06 on a few centres, the largest coupling of the atom with the most spin changed by up to 7% in a cell twice as large (5 centres, in SiC, AlN, Si₃N₄ and HfO₂), by up to 3% with a higher cutoff and finer grids (9 centres), and by under 1% when relaxed further (10). In the first two of those tests, weaker couplings changed by up to 11% and 6%. All of those were at the Γ point. For five more centres in smaller cells of InGaZnO₄, In₂O₃ and ZnO, three of them at a mean-value point, the higher cutoff and finer grids changed none by over 4%. In narrower gaps the spin reaches further, and the errors are larger: for Se⁺ in Si, in PBEsol, 512 sites on a mesh changed the nearest Si's coupling by about 20%, and a weaker one by over a factor of two. Each PAW file was tested on a few small radicals or free ions, against all-electron X2C in PySCF in the same functional, with the coupling's operator by our own code. Each isotope below has VASP's error in a for the worst test with s-like spin, and for the worst with pure p or d spin, whose a comes from polarisation alone, where there was such a test. Those errors are percentages of the all-electron HSE06 value, and a positive one lies on the side away from zero. With p or d spin, much of r²SCAN's and PBEsol's difference from HSE06 in a is this error in the core's treatment, so b and the atoms' spins compare the functionals more fairly. The field gradients weren't tested in that way. Quadrupole couplings of B, Zn, Ga, Ge and In may be somewhat off. Searching 61 defects again, with three times the random moves, found a lower state at 7 of their 183 stable charges (4%).", "definitions": "Couplings are for H = S·A·I, with the state's whole spin S, and include the sign of the isotope's magnetic moment. The isotropic part a is the contact term. The axial part b is half of the dipolar principal value of largest size, so an axial tensor has a + 2b along its axis and a − b across it. At g = 2, 28.0 MHz splits a line by 1 mT. Vzz is the electric field gradient's principal value of largest size, and η is |Vxx − Vyy|/|Vzz|. In the methods other than HSE06, b and Vzz are from the principal values whose axes lie nearest to HSE06's. An atom's spin is the net spin, in electrons, of all the space that is nearer to it than to any other atom, so a vacancy's is shared among its neighbours. The parts by angular momentum are those within its PAW sphere, which misses much of a diffuse orbital and can take in some of a neighbour's. Places are in Å from the defect's middle. They and the axes are in the Cartesian frame of the primitive cell below. A small v is a vacancy.", "structure_in_HSE06": {"in_words": "One Lu lies on a 7-fold site of Hf, with 7 O at 2.19 to 2.38 Å. One Sn lies on a 7-fold site of Hf, with 6 O at 2.00 to 2.14 Å. Those two atoms are 3.96 Å apart.", "atoms_as_element_x_y_z_spin": ["Lu -1.45 1.32 0.31 0.01", "Sn 1.45 -1.32 -0.31 -0.01", "O -0.32 -2.25 -0.45 0.00", "O 0.66 0.26 0.67 0.35", "O 0.68 -0.50 -2.06 0.00", "O 2.16 -2.51 1.23 0.00", "O 2.55 -2.74 -1.37 0.00", "O 3.01 -0.08 -1.07 0.00", "O -2.14 -0.13 -1.18 0.00", "O -0.61 2.16 2.17 0.03", "O -2.56 -0.19 1.53 0.00", "O -0.10 2.89 -0.51 0.79", "O -3.03 2.56 1.31 0.01", "O -2.53 2.51 -1.37 0.00", "O 2.68 0.06 1.65 0.60"]}, "spin_on_all_atoms_by_element": {"HSE06": {"Hf": -0.06, "Lu": 0.01, "O": 2.06, "Sn": -0.01}, "DD-PBE0": {"Hf": -0.06, "Lu": 0.01, "O": 2.05, "Sn": -0.01}, "r²SCAN": {"Hf": -0.07, "Lu": 0.02, "O": 2.05, "Sn": -0.01}, "PBEsol": {"Hf": -0.06, "Lu": 0.02, "O": 2.04, "Sn": 0.0}}, "isotopes": {"¹¹⁹Sn": {"I": "1/2", "γ/2π_MHz/T": -15.966, "natural_abundance_percent": 8.59, "tests_on_radicals": {"with s-like spin": {"all_electron_a_in_HSE06_MHz": -4108, "VASP's_error_percent": {"HSE06": -2, "r²SCAN": -3, "PBEsol": 4}}, "with pure p spin": {"all_electron_a_in_HSE06_MHz": -1134, "VASP's_error_percent": {"HSE06": -9, "r²SCAN": -22, "PBEsol": 8}}, "VASP's_error_in_b_in_HSE06_percent": 0}}, "¹⁷⁵Lu": {"I": "7/2", "γ/2π_MHz/T": 4.862, "Q_barn": 3.49, "natural_abundance_percent": 97.41, "tests_on_radicals": {"with pure d spin": "none", "with s-like spin": {"all_electron_a_in_HSE06_MHz": 5765, "VASP's_error_percent": {"HSE06": 9, "r²SCAN": 11, "PBEsol": 10}}, "VASP's_error_in_b_in_HSE06_percent": 13}}, "¹⁷O": {"I": "5/2", "γ/2π_MHz/T": -5.774, "Q_barn": -0.0256, "natural_abundance_percent": 0.038, "tests_on_radicals": {"with s-like spin": {"all_electron_a_in_HSE06_MHz": -275, "VASP's_error_percent": {"HSE06": 3, "r²SCAN": 15, "PBEsol": 6}}, "with pure p spin": {"all_electron_a_in_HSE06_MHz": -58.8, "VASP's_error_percent": {"HSE06": 5, "r²SCAN": 69, "PBEsol": 19}}, "VASP's_error_in_b_in_HSE06_percent": 2}}, "¹⁷⁷Hf": {"I": "7/2", "γ/2π_MHz/T": 1.728, "Q_barn": 3.37, "natural_abundance_percent": 18.6, "tests_on_radicals": {"with pure d spin": "none", "with s-like spin": {"all_electron_a_in_HSE06_MHz": 511, "VASP's_error_percent": {"HSE06": 10, "r²SCAN": 10, "PBEsol": 12}}, "VASP's_error_in_b_in_HSE06_percent": -7}}}, "about_the_shells": "No symmetry was imposed on the runs. The approximate point group has those of the crystal's operations that keep the nearby atoms within 0.07 Å (0.2 Å in a flexible network, if its bonds match), and the main spins and their couplings within 15%, in HSE06 or on a mesh if one was run. Spins and tensors are averaged over it, since the supercell and its k-point often have less symmetry than the defect. Where they split like nuclei by more than that, the group found is too low. A shell is the nuclei of one element that lie about as far from the defect's middle and whose principal values match within about 5% of the largest, by symmetry or by chance. Its values are their mean, and its place, neighbours and axis are those of one of them. Only the defect's own atoms, those with the most spin and the most strongly coupled are given, and none that lies nearly as close to the defect's image in the next cell. The values are for one frozen structure, whose spin can be gathered on fewer atoms than ESR finds. A real centre that hops or tunnels between like distortions shows their average, and one on another of the host's sites may differ.", "approximate_point_group": "C1", "shells": [{"nucleus": "¹¹⁹Sn", "count": 1, "role": "the defect's own", "place_Å": "1.45 -1.32 -0.31", "from_the_nearest_atom_with_the_most_spin_Å": 4.49, "neighbours": "6 O at 2.00 to 2.14 Å", "spin_on_each_atom": {"HSE06": -0.007, "DD-PBE0": -0.007, "r²SCAN": -0.006, "PBEsol": -0.004}, "spin_in_its_sphere_in_HSE06": {"s": -0.003, "p": -0.006, "d": -0.002}, "isotropic_a_MHz": {"HSE06": 55.0, "DD-PBE0": 52.6, "r²SCAN": 49.3, "PBEsol": 47.9}, "axial_b_MHz": {"HSE06": 3.25, "DD-PBE0": 3.04, "r²SCAN": 2.43, "PBEsol": 1.53}, "principal_values_in_HSE06_MHz": [61.5, 52.3, 51.1], "axis_of_b_in_HSE06": "0.10 0.63 0.77"}, {"nucleus": "¹⁷⁵Lu", "count": 1, "role": "the defect's own", "place_Å": "-1.45 1.32 0.31", "from_the_nearest_atom_with_the_most_spin_Å": 2.23, "neighbours": "7 O at 2.19 to 2.38 Å", "spin_on_each_atom": {"HSE06": 0.008, "DD-PBE0": 0.009, "r²SCAN": 0.019, "PBEsol": 0.024}, "spin_in_its_sphere_in_HSE06": {"p": 0.003, "d": -0.001, "f": 0.007}, "isotropic_a_MHz": {"HSE06": 5.19, "DD-PBE0": 5.59, "r²SCAN": 11.6, "PBEsol": 2.21}, "axial_b_MHz": {"HSE06": 6.93, "DD-PBE0": 7.04, "r²SCAN": 7.35, "PBEsol": 7.44}, "principal_values_in_HSE06_MHz": [19.1, -2.92, -0.57], "axis_of_b_in_HSE06": "0.81 -0.58 0.09"}, {"nucleus": "¹⁷O", "count": 1, "role": "the one with the most spin in HSE06", "place_Å": "-0.10 2.89 -0.51", "neighbours": "2 Hf at 2.12 to 2.21 Å and 1 Lu at 2.23 Å", "spin_on_each_atom": {"HSE06": 0.792, "DD-PBE0": 0.771, "r²SCAN": 0.638, "PBEsol": 0.462}, "spin_in_its_sphere_in_HSE06": {"s": 0.011, "p": 0.636}, "isotropic_a_MHz": {"HSE06": -22.2, "DD-PBE0": -20.7, "r²SCAN": -38.0, "PBEsol": -8.66}, "core's_part_of_a_in_HSE06_MHz": 50.2, "axial_b_MHz": {"HSE06": -59.2, "DD-PBE0": -57.8, "r²SCAN": -48.3, "PBEsol": -33.3}, "principal_values_in_HSE06_MHz": [-141, 37.4, 36.6], "axis_of_b_in_HSE06": "-0.48 0.56 0.67", "quadrupole_coupling_eQVzz/h_MHz": {"HSE06": -14.1, "DD-PBE0": -13.7, "r²SCAN": -11.1, "PBEsol": -7.14}, "η_in_HSE06": 0.08}, {"nucleus": "¹⁷O", "count": 1, "place_Å": "2.68 0.06 1.65", "from_the_nearest_atom_with_the_most_spin_Å": 4.52, "neighbours": "3 Hf at 2.14 to 2.21 Å and 1 O at 2.26 Å", "spin_on_each_atom": {"HSE06": 0.596, "DD-PBE0": 0.586, "r²SCAN": 0.534, "PBEsol": 0.452}, "spin_in_its_sphere_in_HSE06": {"s": 0.011, "p": 0.507}, "isotropic_a_MHz": {"HSE06": -27.7, "DD-PBE0": -25.8, "r²SCAN": -40.7, "PBEsol": -15.6}, "core's_part_of_a_in_HSE06_MHz": 40.9, "axial_b_MHz": {"HSE06": -47.6, "DD-PBE0": -46.9, "r²SCAN": -42.9, "PBEsol": -35.0}, "principal_values_in_HSE06_MHz": [-123, 20.1, 19.8], "axis_of_b_in_HSE06": "0.77 0.21 0.60", "quadrupole_coupling_eQVzz/h_MHz": {"HSE06": -9.89, "DD-PBE0": -9.69, "r²SCAN": -8.48, "PBEsol": -6.59}, "η_in_HSE06": 0.1}, {"nucleus": "¹⁷O", "count": 1, "place_Å": "0.66 0.26 0.67", "from_the_nearest_atom_with_the_most_spin_Å": 2.98, "neighbours": "1 Sn at 2.01 Å, 1 Hf at 2.10 Å, 1 O at 2.26 Å and 1 Lu at 2.38 Å", "spin_on_each_atom": {"HSE06": 0.354, "DD-PBE0": 0.356, "r²SCAN": 0.352, "PBEsol": 0.343}, "spin_in_its_sphere_in_HSE06": {"s": 0.008, "p": 0.305}, "isotropic_a_MHz": {"HSE06": -19.9, "DD-PBE0": -18.8, "r²SCAN": -27.2, "PBEsol": -12.0}, "core's_part_of_a_in_HSE06_MHz": 24.8, "axial_b_MHz": {"HSE06": -28.0, "DD-PBE0": -28.0, "r²SCAN": -26.9, "PBEsol": -24.0}, "principal_values_in_HSE06_MHz": [-76.0, 9.02, 7.2], "axis_of_b_in_HSE06": "0.93 -0.07 0.36", "quadrupole_coupling_eQVzz/h_MHz": {"HSE06": 6.44, "DD-PBE0": 6.41, "r²SCAN": 5.99, "PBEsol": 5.66}, "η_in_HSE06": 0.81}, {"nucleus": "¹⁷O", "count": 1, "place_Å": "0.17 2.11 -2.96", "from_the_nearest_atom_with_the_most_spin_Å": 2.58, "neighbours": "3 Hf at 2.05 to 2.21 Å", "spin_on_each_atom": {"HSE06": 0.098, "DD-PBE0": 0.104, "r²SCAN": 0.118, "PBEsol": 0.115}, "spin_in_its_sphere_in_HSE06": {"s": 0.003, "p": 0.089}, "isotropic_a_MHz": {"HSE06": -8.97, "DD-PBE0": -8.57, "r²SCAN": -10.8, "PBEsol": -4.99}, "core's_part_of_a_in_HSE06_MHz": 7.16, "axial_b_MHz": {"HSE06": -8.45, "DD-PBE0": -8.88, "r²SCAN": -9.67, "PBEsol": -8.66}, "principal_values_in_HSE06_MHz": [-25.9, -0.67, -0.37], "axis_of_b_in_HSE06": "-0.14 -0.05 0.99", "quadrupole_coupling_eQVzz/h_MHz": {"HSE06": -2.24, "DD-PBE0": -2.32, "r²SCAN": -2.33, "PBEsol": -1.96}, "η_in_HSE06": 0.71}, {"nucleus": "¹⁷⁷Hf", "count": 1, "place_Å": "1.02 1.05 2.58", "from_the_nearest_atom_with_the_most_spin_Å": 3.77, "neighbours": "7 O at 2.01 to 2.34 Å", "spin_on_each_atom": {"HSE06": -0.017, "DD-PBE0": -0.016, "r²SCAN": -0.015, "PBEsol": -0.011}, "spin_in_its_sphere_in_HSE06": {"s": -0.001, "p": -0.001, "d": -0.016}, "isotropic_a_MHz": {"HSE06": -13.0, "DD-PBE0": -12.5, "r²SCAN": -11.3, "PBEsol": -8.75}, "axial_b_MHz": {"HSE06": 0.55, "DD-PBE0": 0.55, "r²SCAN": 0.6, "PBEsol": 0.75}, "principal_values_in_HSE06_MHz": [-13.9, -13.3, -11.9], "axis_of_b_in_HSE06": "0.30 -0.56 0.77"}, {"nucleus": "¹⁷O", "count": 1, "place_Å": "0.26 5.43 0.60", "from_the_nearest_atom_with_the_most_spin_Å": 2.79, "neighbours": "3 Hf at 2.03 to 2.16 Å", "spin_on_each_atom": {"HSE06": 0.048, "DD-PBE0": 0.051, "r²SCAN": 0.065, "PBEsol": 0.068}, "spin_in_its_sphere_in_HSE06": {"s": 0.001, "p": 0.044}, "isotropic_a_MHz": {"HSE06": -3.7, "DD-PBE0": -3.53, "r²SCAN": -5.07, "PBEsol": -1.96}, "core's_part_of_a_in_HSE06_MHz": 3.55, "axial_b_MHz": {"HSE06": -4.25, "DD-PBE0": -4.51, "r²SCAN": -5.45, "PBEsol": -5.38}, "principal_values_in_HSE06_MHz": [-12.2, 0.62, 0.46], "axis_of_b_in_HSE06": "0.42 0.91 0.01", "quadrupole_coupling_eQVzz/h_MHz": {"HSE06": -1.21, "DD-PBE0": -1.23, "r²SCAN": -1.28, "PBEsol": -1.14}, "η_in_HSE06": 0.55}], "agreement_between_methods": {"about": "Each is against HSE06. The overlap is 1 − Σ|s − s′|/Σ(|s| + |s′|) over all atoms, and is 1 where their spins are the same. The counts and the mean are over the shells above that have a principal value of 5 MHz or more in HSE06, and the mean is of the changes' sizes, in the principal value whose axis lies nearest to that of HSE06's largest. DD-PBE0 has nearly HSE06's share of exact exchange in this host, so their agreement is little test.", "DD-PBE0": {"overlap_of_the_atoms'_spins": 0.99, "shells_with_the_same_sign_of_a": "8 of 8", "same_strongest_shell": true, "mean_change_in_the_largest_principal_value_percent": 3}, "r²SCAN": {"overlap_of_the_atoms'_spins": 0.89, "shells_with_the_same_sign_of_a": "8 of 8", "same_strongest_shell": true, "mean_change_in_the_largest_principal_value_percent": 15}, "PBEsol": {"overlap_of_the_atoms'_spins": 0.76, "shells_with_the_same_sign_of_a": "8 of 8", "same_strongest_shell": false, "mean_change_in_the_largest_principal_value_percent": 22}}, "host_crystal": {"space_group": "P2_1/c", "primitive_cell_Å": ["5.1136 0.0000 -0.0068", "0.0000 5.1816 0.0000", "-0.8647 0.0000 5.2237"], "supercell_matrix": [[-1, 2, -1], [1, 2, 1], [2, -1, -1]], "nearest_image_Å": 12.4}, "run_times": ["a rough start in PBEsol or PBEsol+U, an HSE06 relaxation, and the couplings in HSE06 and then in the three other methods, in VASP (144 atoms): 10,794 s on 16 vCPUs (AMD EPYC)."]}